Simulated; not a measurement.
{"formula": "FeNi4Ir", "space_group": "Cmmm", "property": "Mössbauer parameters", "of": {"nucleus": "193Ir"}, "method": {"name": "r²SCAN", "program": "dft", "known_error": "These runs use the DFT code's usual PAW data, as the ground state did."}, "notes": ["The hyperfine field rests on the calculated magnetic order, leaves out its orbital and dipolar parts, which can be as large, and isn't given as a value. It has hardly been tested at this nucleus, and may be several times off.", "Spin–orbit coupling is left out, which can move the gradients at and beside Ir. In our tests it moved some heavy elements' by next to nothing, and Bi's in Bi₂Se₃ by over half.", "The gradients are those of the magnetic state, whose order, uneven filling of the orbitals or slight distortion can give a site a gradient or an asymmetry that the structure's symmetry forbids.", "Where the asymmetry is near 1, the signs and Vzz's axis say little.", "The remaining notes are on the crystal's structure and ground state.", "r²SCAN puts the magnetic metals Cr, Fe and Co too low in energy beside many of their compounds, so one that has been made can seem unstable, most of all where that element is among its competing phases.", "r²SCAN can give a metal moments that are too large, or that the real one lacks, and can choose the wrong order."], "structure": {"cell": {"a": 3.593, "b": 10.696, "c": 3.593}, "sites": [["Fe", "2a", 0, 0, 0], ["Ni", "4i", 0, 0.3299, 0], ["Ni", "4j", 0, 0.1707, 0.5], ["Ir", "2c", 0.5, 0, 0.5]], "relaxed_in": "r²SCAN", "starting_structure": "a calculated one from the Alexandria database"}, "values": {"sites": {"Ir": {"isomer_shift_mm_per_s": 0.72, "quadrupole_splitting_mm_per_s": -0.5, "Vzz_1e21_V_per_m2": -2.91, "asymmetry": 0.87, "Vzz_axis": "along b", "contact_hyperfine_field_T": null}}}, "ground_state": {"method": "r²SCAN", "program": "dft", "energy_above_hull_meV_per_atom": 27, "magnetic_order": "ferromagnetic"}, "notes_on_the_results": {"notes": ["The parameters are for atoms at rest. Velocities are for the γ ray of 73 keV. The splitting has the sign of eQVzz, for the ground level's tabulated quadrupole moment Q of +751 mb (Stone, IAEA, INDC(NDS)-0833, 2021).", "At Ir, a coarser mesh of k-points changes the quadrupole splitting by 0.03 mm/s.", "At Ir the calculation gives a contact hyperfine field of −104.0 T, counted as positive along the crystal's net spin moment.", "By Löwdin's projections in the DFT code, Ir's d orbitals hold 8.18 electrons, and dxy + dx²−y² − (dxz + dyz)/2 − dz² is +0.01, with z along the axis of Vzz. These counts move charge from anions to cations, so they compare only between sites with like neighbours, and to about 0.03 electron. A positive imbalance makes Vzz more positive, but uneven p orbitals, which aren't counted, often outweigh it.", "The isomer shift is against Ir metal, from the density at the nucleus by a straight line that is fitted to the measured shifts of 7 sites. So few sites make the known error itself unsure, and five of them are complex ions, which we calculated in salts of our own choice."]}, "run_times": {"this_property": ["r²SCAN single point with electric field gradients (6 atoms, 5,760 k-points, spin-polarised): 1.9 min on 16 vCPUs (Intel Xeon).", "r²SCAN single point with electric field gradients on a coarser k-mesh as a check (6 atoms, 2,700 k-points, spin-polarised): 1.9 min on 4 vCPUs (Intel Xeon).", "r²SCAN single point (6 atoms, 1,344 k-points, spin-polarised): 2.0 min on 4 vCPUs (AMD EPYC).", "Together these used 47 vCPU-minutes."]}}